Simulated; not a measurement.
{"formula": "Sc5Ni4Ga", "space_group": "P4/mmm", "property": "phonon-limited electrical resistivity", "method": {"name": "Harmonic phonons and their coupling to the electrons by linear response in r²SCAN, without spin–orbit coupling, and then the Boltzmann equation, whose result our own script scales to the converged plasma energy", "program": "dft", "known_error": "In our tests it gave 0.35 to 1.6 times the measured resistivities of 37 compounds, and typically 0.85 times."}, "notes": ["The mesh of phonons stands for a supercell 13 Å wide. The electrons' smearing of 0.4 eV, with which the phonons were calculated, can hide a weak charge-density wave. For the sums over the Fermi surface, the phonons and their coupling were interpolated onto a much denser mesh.", "The resistivity that is given without an axis is the inverse of the conductivity's mean over directions, the mean free path is a mean too, and the plasma energy a root mean square.", "In our tests on 20 superconductors, λ in r²SCAN was typically 1.5 times the value inferred from experiment."], "structure": {"cell": {"a": 3.167, "c": 16.152}, "sites": [["Sc", "1a", 0, 0, 0], ["Sc", "2g", 0, 0, 0.1945], ["Sc", "2g", 0, 0, 0.3875], ["Ni", "2h", 0.5, 0.5, 0.0972], ["Ni", "2h", 0.5, 0.5, 0.2935], ["Ga", "1d", 0.5, 0.5, 0.5]], "relaxed_in": "r²SCAN", "starting_structure": "a calculated one from the Alexandria database"}, "values": {"resistivity_300K_microohm_cm": 17, "resistivity_by_axis_300K_microohm_cm": {"a": 14, "c": 26}, "resistivity_rise_300K_percent_per_K": 0.35, "resistivity_77K_microohm_cm": 3.1, "resistivity_of_8nm_wire_along_best_of_three_axes_300K_microohm_cm": 19, "current_weighted_mean_free_path_300K_nm": 6.0, "drude_lifetime_300K_fs": 11, "electronic_thermal_conductivity_by_wiedemann_franz_300K_W_per_m_K": 44, "plasma_energy_eV": 5.2, "plasma_energy_by_axis_eV": {"a": 5.5, "c": 4.5}, "root_mean_square_fermi_speed_1e6_m_per_s": 0.52, "states_of_both_spins_at_fermi_level_per_eV_per_atom": 0.63, "electron_phonon_coupling_lambda": 0.35, "transport_electron_phonon_coupling": 0.4, "phonon_energy_below_which_half_of_the_transport_coupling_lies_meV": 12, "phonon_energy_below_which_half_of_the_resistivity_at_77K_lies_meV": 11}, "ground_state": {"method": "r²SCAN", "program": "dft", "energy_above_hull_meV_per_atom": 15, "magnetic_order": "none"}, "notes_on_the_results": {"notes": ["In μΩ cm, the resistivity is 1207 times the transport coupling, λ_tr, over the square of the plasma energy in eV, times 0.97 for how fully 300 K excites the phonons, and times 0.97 for the rest: the current favours the states that scatter least, and the bands change within kT of the Fermi level. The rise with temperature and the value at 77 K are by Ziman's formula, which at 77 K lay 10 to 80% above the full Boltzmann equation in our tests.", "The wire is a square one along a, the best of three directions at right angles, whose walls scatter every electron diffusely. Wires in other directions may differ: in our two tests on cubic metals, they gave up to 7% more in NiAl, and about twice as much in ReO₃.", "The mean free path isn't scaled to the converged plasma energy, and its convergence with the mesh for the Fermi surface wasn't checked. With an eighth of the points on the mesh for the Fermi surface, the resistivity comes out 2% lower, and changes by up to 7% along single directions, and the wire's differs by under 1%. That is usually mostly the coarser mesh's own error, and no error bar. The full mesh's density of states is within 3% of the converged one. The phonons' own mesh wasn't refined. At q = (0, 0, 0.5), q = (0.5, 0, 0.5) and q = (0.5, 0.5, 0.5) in the reciprocal axes of the cell that is given, where a distortion would double the primitive cell, the phonons are merely interpolated, so an instability there could be missed."]}, "run_times": {"this_property": ["r²SCAN single point, 2 runs (10 atoms): 10 s (50 k-points) and 26 s (512 k-points) on 4 vCPUs (Intel Xeon).", "r²SCAN relaxation, 2 runs (10 atoms, 4 steps): 8 s (288 k-points) and 10 s (512 k-points) on 16 vCPUs.", "r²SCAN DFPT electron–phonon coupling with its ground state, Boltzmann resistivity and Eliashberg equations (10 atoms, 432 k-points, 16-point q-mesh, 8,192-point fine k- and q-mesh): 24 min on 60 vCPUs (Intel Xeon).", "Together these used 24 vCPU-hours."]}}